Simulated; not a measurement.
{"formula": "BaSrZn2O2Se2", "space_group": "P3m1", "property": "point defect", "of": {"defect": "La on Ba's site"}, "method": {"name": "HSE06 supercell at one k-point, with the atoms held where r²SCAN left them after a search in PBEsol, and corrected for its size", "program": "VASP 6.6.1, with our DFT code for the band gap and the permittivities, and pydefect 0.10.1 for the correction"}, "notes": ["Charges from +1 to −1 were calculated, in a supercell of 56 atoms whose images lie 10.8 Å apart. There, at one mean-value k-point, away from Γ, VASP relaxed ten defect structures with PBEsol, and then, with r²SCAN, the best at each charge that the defect held. A relaxation stops, often at its first step in the second functional, once it is predicted to gain under 4 meV more in the first or 8 meV in the second, and that gain is counted. One that runs out of steps may have up to 50 meV left. The size correction (after Kumagai and Oba) uses a static permittivity of 9.0 to 11.9 by axis.", "Only the nearest neighbours are listed, so longer bonds may be left out.", "The remaining notes are on the crystal's structure and ground state.", "The gap in r²SCAN is typically 20 to 30% too narrow, by our tests."], "caution": "Some of these results are doubtful; see the notes after them.", "structure": {"cell": {"a": 4.091, "c": 12.048}, "sites": [["Ba", "1a", 0, 0, 0], ["Sr", "1b", "1/3", "2/3", 0.4996], ["Zn", "1c", "2/3", "1/3", 0.2891], ["Zn", "1c", "2/3", "1/3", 0.7716], ["O", "1c", "2/3", "1/3", 0.4456], ["O", "1c", "2/3", "1/3", 0.9285], ["Se", "1a", 0, 0, 0.6974], ["Se", "1b", "1/3", "2/3", 0.2145]], "relaxed_in": "r²SCAN", "starting_structure": "a calculated one from the Open Quantum Materials Database"}, "values": {"host_band_gap_eV": 3.14, "stable_charges": [1, 0], "transition_levels": [{"charges": "+1/0", "above_valence_band_eV": 3.11, "below_conduction_band_eV": 0.03, "kind": "shallow donor"}]}, "ground_state": {"method": "r²SCAN", "program": "our DFT code", "energy_above_hull_meV_per_atom": 24, "magnetic_order": "none"}, "notes_on_the_results": {"notes": ["VASP then ran HSE06 on two of the defect's structures and on the perfect cell, with the atoms held. Those are the states that were stable in r²SCAN or might become so, with any other spin that lay lowest in PBEsol but that neither of the two could hold, and the hybrid hasn't tested any other charge. The valence-band top is the perfect cell's highest level, moved by r²SCAN's step from its k-point to the true top, and the gap of 3.1 eV is HSE06's by our DFT code.", "As the Fermi level rises through the gap, the defect's charge goes from +1 to 0. (+1/0) is shallow: no deeper state of its electron was found, and a hydrogen-like model with a calculated band mass of 0.22 free-electron masses binds it by roughly 0.026 eV. No negative state was found to be stable in the gap.", "Counting from the valence-band top, the study from r²SCAN's energies, in the same gap, has (+1/0) shallow, about 0.026 eV from the conduction-band bottom by a hydrogen-like model.", "At a charge of +1, it has 3 O at 2.25 Å and 3 Se at 3.44 Å, where Ba had 3 O at 2.51 Å and 3 Se at 3.50 Å.", "In HSE06 some of the charge is in a band at a charge of 0, so that state is left out.", "Where La has a partly filled d or f shell, its levels are less sure, since its structures and spins come from semilocal functionals, and a hybrid too can misplace such a shell. At a charge of −1 the extra electrons spread widely from each of the search's usual starting structures that settled in PBEsol, whose conduction band lies too low. So four distorted starting structures were relaxed again at a k-point where that band lies 0.79 eV higher. The lowest structure that kept those electrons localised gave no such state back at the usual k-point, with its atoms held. A DX centre isn't ruled out.", "These further numbers aren't settled. A state at a charge of 0 isn't counted, since some of the charge is in a band. If it is counted, then by HSE06's own states, at +1 and 0, (+1/0) lies 0.50 eV inside the conduction band. The energy of so spread an electron depends on the cell. At its one k-point, the perfect crystal's lowest empty level lies 0.79 eV above the conduction-band bottom, and the electron gains up to 0.11 eV by exchange with itself.", "A shallow level's depth isn't the hybrid's own, since the model takes its mass and permittivity from the study in r²SCAN. HSE06 often makes so wide a gap too narrow, by a few tenths of an eV or, in the widest, by over 2 eV, so levels may lie further from one edge or both than is given, and one just inside the true gap may be missed."], "on_the_method": {"known_error": "Twenty donors' levels were 0.13 eV from measured ones on average, but the eight deeper than 0.1 eV were 0.3 off and the worst 1.2."}}, "run_times": {"this_property": ["Our DFT code, r²SCAN single point (8 atoms, 72 k-points): 9 s on 4 vCPUs (AMD EPYC).", "Our DFT code, HSE06 single point (8 atoms, 72 k-points): 26 s on 16 vCPUs (AMD EPYC).", "Our DFT code, r²SCAN single point with band energies (8 atoms, 144 k-points, bands at 4 k-points): 9 s on 4 vCPUs (AMD EPYC).", "Our DFT code, r²SCAN DFPT Γ-point phonons, permittivity and Born charges with their ground state (8 atoms, 144 k-points, further k-points of its own for the field's response): 45 s on 16 vCPUs (AMD EPYC).", "pydefect, finite-size charge corrections, 13 runs: 2 to 4 s each on 4 vCPUs, summing to 35 s.", "Its runs, timed or not, include those on the perfect crystal, and the semilocal search for the defect's structures."]}}